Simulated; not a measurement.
{"material": "amorphous Si₅₈Mg₂₁P₂₁ oxide", "nominal_atomic_percent": {"Mg": 7.25, "O": 65.46, "P": 7.25, "Si": 20.03}, "how_its_cells_were_made": "The learned potential PET-MAD-S 1.6 cooled 6 melts of about 101 atoms (starting temperature 3800 to 4300 K) at 83 to 95 K/ps, with its pressure corrected to DFT's, to 45% of their starting temperature, and then to 300 K in a few ps. VASP, in r²SCAN+rVV10 without spin, then relaxed each glass's atoms and volume at 0 K. Springs kept the hot anions from pairing. So fast a quench leaves more disorder than a real glass has, and the composition may really crystallise or unmix.", "cell": "Number 1 of 6. One cell's values scatter about the glass's.", "atoms_in_the_cell": {"Mg": 7, "O": 67, "P": 8, "Si": 20}, "structure": {"method": "A learned potential's quench, last relaxed in r²SCAN+rVV10 by our DFT code.", "cubic_cell_side_angstrom": 11.164, "positions_angstrom": {"Mg": [[2.96, 5.31, 9.98], [8.43, 6.29, 0.41], [1.1, 3.19, 9.58], [2.35, 8.45, 10.55], [5.46, 8.73, 0.63], [8.33, 6.15, 7.86], [0.42, 8.53, 8.19]], "O": [[0.27, 3.08, 1.21], [7.02, 3.74, 2.67], [7.97, 8.11, 8.17], [2.56, 0.61, 10.37], [1.22, 10.71, 5.75], [2.52, 2.96, 2.55], [0.34, 1.39, 9.64], [8.89, 9.79, 9.89], [1.81, 8.75, 4.17], [1.56, 5.27, 1.99], [0.19, 4.72, 5.06], [8.79, 4.34, 8.29], [3.12, 6.77, 0.43], [7.82, 10.62, 7.82], [0.59, 11.13, 0.54], [0.04, 3.4, 7.44], [6.44, 2.24, 0.67], [6.71, 1.81, 7.49], [9.47, 9.87, 1.09], [2.78, 0.91, 4.12], [5.21, 0.63, 5.73], [0.19, 9.96, 2.79], [2.68, 1.43, 6.77], [9.2, 3.49, 5.79], [4.94, 2.13, 3.19], [3.63, 9.59, 0.4], [6.18, 9.44, 5.16], [9.83, 3.56, 3.28], [7.23, 10.7, 0.47], [4.11, 5.69, 8.41], [2.87, 3.1, 8.64], [8.11, 8.27, 3.9], [0.72, 2.13, 5.22], [9.2, 6.55, 2.08], [9.28, 1.72, 7.76], [1.57, 8.24, 6.74], [10.69, 7.8, 3.84], [5.69, 8.76, 9.78], [10.03, 9.55, 7.68], [5.08, 0.45, 10.61], [6.51, 2.87, 5.07], [4.84, 4.6, 3.91], [5.89, 7.0, 4.18], [3.62, 9.66, 5.63], [3.43, 6.65, 3.23], [2.37, 3.86, 6.29], [10.08, 1.09, 2.25], [2.42, 3.76, 11.12], [1.32, 7.85, 1.99], [1.0, 10.03, 9.53], [3.34, 8.74, 8.89], [3.51, 0.7, 1.62], [4.6, 3.02, 6.79], [5.16, 7.77, 7.46], [8.86, 3.02, 0.93], [0.95, 5.14, 9.42], [4.19, 6.11, 5.92], [10.44, 6.68, 8.16], [0.76, 7.52, 9.91], [7.68, 8.25, 0.33], [5.15, 10.11, 7.69], [7.62, 1.19, 9.78], [5.9, 8.99, 2.47], [6.39, 5.68, 7.2], [9.98, 5.98, 10.51], [9.06, 5.87, 4.62], [7.09, 4.92, 0.29]], "P": [[3.14, 2.86, 7.21], [1.06, 0.21, 10.19], [4.99, 6.2, 7.3], [0.68, 8.55, 3.2], [8.69, 9.41, 8.28], [8.28, 9.59, 0.14], [11.06, 6.28, 9.51], [4.8, 8.84, 8.57]], "Si": [[5.85, 3.37, 3.68], [5.8, 2.03, 6.22], [3.71, 0.01, 0.2], [9.52, 3.3, 7.39], [3.44, 1.69, 2.86], [0.78, 3.57, 5.99], [1.73, 3.77, 1.39], [10.05, 2.72, 1.94], [4.56, 6.13, 4.3], [9.79, 4.44, 4.63], [9.16, 7.1, 3.53], [6.57, 0.93, 10.95], [6.48, 8.49, 3.84], [2.48, 6.58, 1.9], [2.06, 9.29, 5.73], [10.63, 10.88, 1.65], [1.82, 0.98, 5.41], [7.33, 3.58, 1.06], [7.91, 1.06, 8.21], [5.08, 10.21, 6.03]]}}, "density": {"method": "The volume that VASP's r²SCAN+rVV10 gave after the learned potential's quench.", "known_error": "It was 4% from the measured density (root mean square) in 45 oxide glasses and dense films.", "g_per_cm3": 2.45}, "thermal_conductivity": {"method": "Calculated by the harmonic theory of Allen and Feldman, in r²SCAN+rVV10 without spin, by our plane-wave PAW DFT code. That relaxed the cell's atoms again at its volume, to 0.003 eV/Å, and found its force constants by perturbation theory, at 500 eV and Γ. They were interpolated to 4×4×4 wavevectors, with the long-ranged forces of the Born charges. A mode's diffusivity sums its couplings to the others by the heat flux, and we gave that sum's delta function a Gaussian's standard deviation of 1.4 meV, which is four spacings of the lower half of the modes. The modes have Bose–Einstein statistics, and the structure is frozen at every temperature. Anharmonicity, the long free paths of sound waves, any electrons' heat and a film's interfaces are left out.", "known_error": "It usually reads low, and it failed its check on films. For about 55 bulk oxide glasses at room temperature, it gave a median 0.8 of the measured value, and 0.65 to 1.1 for eight in ten. About a quarter of those were measured as diffusivities, which we multiplied by our own heat capacities. For 19 oxide and nitride films the median was 0.8 too, but that range was 0.5 to 1.6, and it predicted the changes between one laboratory's films no better than assuming none. In–Zn and In–Ga–Zn oxides read 0.45 to 0.75, and no oxide of Hf or Zr could be checked. Other temperatures are nearly unchecked, and the cold values can be much lower still, as Si₃N₄'s was at 100 K.", "at_300_k_w_per_m_k": 0.905, "along_x_y_and_z_at_300_k_w_per_m_k": [0.895, 0.978, 0.842], "by_temperature_w_per_m_k": {"100 K": 0.486, "150 K": 0.655, "200 K": 0.768, "250 K": 0.846, "300 K": 0.905, "400 K": 0.985, "500 K": 1.04, "600 K": 1.07}}, "dielectric_response": {"method": "Perturbation theory in r²SCAN+rVV10 by our DFT code, on a shifted 2×2×2 mesh, with the ions' part from the harmonic modes at Γ. One soft mode can dominate that part in a cell.", "known_error": "These weren't themselves checked against measurements. In 356 oxide cells both constants were a median 2% above those of a method in VASP, whose static constant erred by about 25% against measured oxides. That one was 1.6 to 1.8 times too high for five of nine films with much La or Zr, and only 0.4 to 0.6 of the four highest measured constants, those of Nb₂O₅, SrTa₂O₆, LaLuO₃ and a bismuth borate.", "electronic_dielectric_constant": 2.29, "static_dielectric_constant": 5.12, "mean_born_charges_e": {"Mg": 2.1, "O": -1.6, "P": 3.43, "Si": 3.25}}, "run_times": ["r²SCAN+rVV10 relaxation, perturbation theory with a field and Allen–Feldman sums in our DFT code (102 atoms): 394 s on 16 vCPUs (AMD EPYC)."]}